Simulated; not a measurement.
{"material": "amorphous Zn₀.₆Al₀.₄O₁.₂ on Si₃Ge", "family": "amorphous insulators on silicon, germanium and other cubic channels", "design": {"channel": "Si3Ge", "host": "Zn", "guest": "Al", "share": 0.4, "nitrogen": 0}, "what": "one periodic stack of amorphous Zn₀.₆Al₀.₄O₁.₂ and Si₃Ge(001), with two interfaces", "formula": "Al28Zn42Ge24O100Si64", "method": "A stack is periodic, with two abrupt interfaces on Si₃Ge(001), and has no native oxide, interlayer, hydrogen or fixed charge. The insulator has just enough extra anions to take the electrons of the faces' cut bonds. The channel is an unstrained, ordered cell of eight atoms, and not a random alloy. The insulator was melted and quenched between the faces by the learned potential PET-MAD, with every mass set to 25 u, under restraints that keep the channel whole, its back bonds free of anions, the anions apart and the film unpolarised. Then r²SCAN relaxed it for up to about eight steps at one k-point, with the channel's inner planes held, and lined up the two sides by the potentials at their atoms. The insulator's edges are medians over 6 cells of the glass alone, which PET-MAD quenched and r²SCAN relaxed. They are from PBE0 with 1/ε∞ of exact exchange, in one snapshot of PET-MAD's zero-point and 300 K vibrations. The channel's edges are HSE06's at r²SCAN's lattice, with the valence edge raised as spin–orbit coupling raises r²SCAN's. The code is our DFT code, but for the channel's lattice and spin–orbit shift and the glass's ε∞, which are VASP's.", "check_against_measurements": {"summary": "This method failed its check, against internal photoemission from one group on 12 channels and photoemission from seven groups on silicon. Between channels, a change in the insulator's conduction edge over the channel's valence edge was 0.68 eV off (root mean square), where 0.5 was allowed and predicting no change gives 0.70. A change of insulator was 0.69 eV off for electrons, against 0.64, and 0.87 for holes, against 0.92. Without silica, both were about twice as far off as predicting no change. Against internal photoemission, the conduction edges of insulators other than silica lay 0.5 eV too low on silicon, on average, and 0.5 eV too high on germanium. Barriers for holes were 0.7 eV too high on average, and Al₂O₃'s and HfO₂'s on silicon 0.9 to 2.3 eV too high. Nine of the alloy channels weren't compared, SiGe among them. The channel's gap, which the barrier for electrons subtracts, is unchecked, as are the density, the permittivity and the bonds.", "properties": {}}, "caveats": ["The potential feels no long-range field, and it sets where the ions near the interface end up, and so the interface's dipole. Melting eight pairs again in r²SCAN moved their mean barriers by up to 0.7 eV, and the standard errors leave that out.", "A stack has a gap if r²SCAN gives it over 0.3 eV at its one k-point. The others are averaged in, and the mean is unsound if they are the majority.", "By our own rule, a cell is partly crystallised if its cations' strongest Bragg peak is over half a perfect crystal's. Glassy ones have 0.15 to 0.4 of it, and some lie between.", "The hybrid's gaps of these glasses can miss those of real films by about 2 eV either way. Silica's is 9.9 eV against a measured 8.9 (Afanas'ev and Stesmans, 2000)."], "this_stack": {"electron_barrier_ev": 0.114, "hole_barrier_ev": 3.709, "r2scan_gap_at_one_k_point_ev": 0.678}, "mean_of_all_stacks": {"electron_barrier_ev": -0.019, "hole_barrier_ev": 3.842, "percent_with_a_gap": 50.0}, "partly_crystallised": false, "strongest_bragg_peak_of_the_cations": 0.169, "mean_atom_of_the_channel_faces": {"bonds_to_insulator_anions": 2.0, "bonds_to_insulator_cations": 0.062, "bonds_along_the_face": 0.0, "share_with_under_four_bonds": 0.0}, "largest_force_left_ev_angstrom": 0.036, "quench_ps": 14.7, "structure_from_learned_potential": {"lattice_angstrom": [[10.99, 0.0, 0.0], [0.0, 10.99, 0.0], [0.0, 0.0, 33.557]], "sites_fractional": [["Si", 0.9851, 0.9946, 0.4093], ["Si", 0.2851, 0.2603, 0.4145], ["Si", 0.9668, 0.4889, 0.4131], ["Si", 0.2735, 0.7487, 0.4148], ["Si", 0.4704, 0.9721, 0.4161], ["Si", 0.7801, 0.2626, 0.4104], ["Si", 0.4803, 0.4785, 0.4064], ["Si", 0.7869, 0.782, 0.4136], ["Ge", 0.1245, 0.3718, 0.3767], ["Si", 0.3779, 0.1167, 0.371], ["Ge", 0.1257, 0.8658, 0.3743], ["Si", 0.3762, 0.6231, 0.3678], ["Ge", 0.6247, 0.3616, 0.3707], ["Si", 0.8824, 0.1295, 0.3665], ["Ge", 0.6242, 0.8739, 0.3749], ["Si", 0.8754, 0.6316, 0.3699], ["Si", 0.0067, 0.2543, 0.3282], ["Ge", 0.2465, 0.9975, 0.3294], ["Si", 0.0023, 0.749, 0.3285], ["Ge", 0.2449, 0.4972, 0.3292], ["Si", 0.4981, 0.2429, 0.3282], ["Ge", 0.7478, 0.0009, 0.3291], ["Si", 0.5031, 0.7508, 0.329], ["Ge", 0.7467, 0.5009, 0.3291], ["Si", 0.1236, 0.1264, 0.2866], ["Si", 0.3764, 0.3736, 0.2866], ["Si", 0.1236, 0.6264, 0.2866], ["Si", 0.3764, 0.8736, 0.2866], ["Si", 0.6236, 0.1264, 0.2866], ["Si", 0.8764, 0.3736, 0.2866], ["Si", 0.6236, 0.6264, 0.2866], ["Si", 0.8764, 0.8736, 0.2866], ["Si", 0.9986, 0.0014, 0.2465], ["Si", 0.2514, 0.2486, 0.2465], ["Si", 0.9986, 0.5014, 0.2465], ["Si", 0.2514, 0.7486, 0.2465], ["Si", 0.4986, 0.0014, 0.2465], ["Si", 0.7514, 0.2486, 0.2465], ["Si", 0.4986, 0.5014, 0.2465], ["Si", 0.7514, 0.7486, 0.2465], ["Ge", 0.1236, 0.3736, 0.2056], ["Si", 0.3764, 0.1264, 0.2056], ["Ge", 0.1236, 0.8736, 0.2056], ["Si", 0.3764, 0.6264, 0.2056], ["Ge", 0.6236, 0.3736, 0.2056], ["Si", 0.8764, 0.1264, 0.2056], ["Ge", 0.6236, 0.8736, 0.2056], ["Si", 0.8764, 0.6264, 0.2056], ["Si", 0.9986, 0.2486, 0.1638], ["Ge", 0.2514, 0.0014, 0.1638], ["Si", 0.9986, 0.7486, 0.1638], ["Ge", 0.2514, 0.5014, 0.1638], ["Si", 0.4986, 0.2486, 0.1638], ["Ge", 0.7514, 0.0014, 0.1638], ["Si", 0.4986, 0.7486, 0.1638], ["Ge", 0.7514, 0.5014, 0.1638], ["Si", 0.1236, 0.1264, 0.1228], ["Si", 0.3764, 0.3736, 0.1228], ["Si", 0.1236, 0.6264, 0.1228], ["Si", 0.3764, 0.8736, 0.1228], ["Si", 0.6236, 0.1264, 0.1228], ["Si", 0.8764, 0.3736, 0.1228], ["Si", 0.6236, 0.6264, 0.1228], ["Si", 0.8764, 0.8736, 0.1228], ["Si", 0.0034, 0.9998, 0.08], ["Si", 0.2477, 0.2503, 0.0812], ["Si", 0.0036, 0.4999, 0.0827], ["Si", 0.257, 0.7484, 0.081], ["Si", 0.503, 0.991, 0.0818], ["Si", 0.7537, 0.2457, 0.085], ["Si", 0.4956, 0.5021, 0.0842], ["Si", 0.7542, 0.7509, 0.0814], ["Ge", 0.1187, 0.3741, 0.037], ["Si", 0.3788, 0.1227, 0.0449], ["Ge", 0.1339, 0.8725, 0.0382], ["Si", 0.3904, 0.628, 0.0393], ["Ge", 0.6151, 0.3636, 0.0485], ["Si", 0.8763, 0.1326, 0.0413], ["Ge", 0.6224, 0.8595, 0.0357], ["Si", 0.8924, 0.6342, 0.0423], ["Si", 0.9527, 0.2872, 0.9977], ["Ge", 0.284, 0.9897, 0.9975], ["Si", 0.0277, 0.7359, 0.9953], ["Ge", 0.2452, 0.521, 0.9985], ["Si", 0.5095, 0.2311, 0.0044], ["Ge", 0.7254, 0.0282, 0.0012], ["Si", 0.5483, 0.6912, 0.9919], ["Ge", 0.7503, 0.4954, 0.0144], ["O", 0.8342, 0.3776, 0.9848], ["O", 0.8683, 0.3798, 0.4205], ["O", 0.9729, 0.7975, 0.957], ["O", 0.0503, 0.8058, 0.7043], ["O", 0.8653, 0.6964, 0.7505], ["Zn", 0.7929, 0.7697, 0.5914], ["Al", 0.3495, 0.3699, 0.7849], ["Zn", 0.9831, 0.5548, 0.5865], ["O", 0.444, 0.4449, 0.6839], ["Al", 0.1836, 0.9524, 0.9008], ["Al", 0.5742, 0.5075, 0.4934], ["Al", 0.9847, 0.1102, 0.7189], ["O", 0.6834, 0.8446, 0.8087], ["O", 0.1514, 0.5516, 0.602], ["O", 0.4809, 0.1685, 0.8576], ["O", 0.6584, 0.0983, 0.7816], ["O", 0.8311, 0.1326, 0.6008], ["Al", 0.5258, 0.5331, 0.8113], ["Zn", 0.1195, 0.5666, 0.493], ["O", 0.8282, 0.3553, 0.6639], ["Al", 0.3087, 0.8878, 0.7738], ["Al", 0.4907, 0.3073, 0.5536], ["O", 0.4577, 0.8488, 0.5238], ["Al", 0.7545, 0.9778, 0.7062], ["O", 0.6164, 0.0575, 0.5988], ["O", 0.8951, 0.973, 0.7308], ["O", 0.8394, 0.4489, 0.5892], ["O", 0.6169, 0.1452, 0.9858], ["Al", 0.0421, 0.7906, 0.5462], ["Zn", 0.6768, 0.0252, 0.9054], ["O", 0.0802, 0.2896, 0.5981], ["Zn", 0.231, 0.3927, 0.6027], ["O", 0.3008, 0.5137, 0.9489], ["Al", 0.779, 0.3906, 0.5443], ["O", 0.0431, 0.1203, 0.5286], ["Zn", 0.8471, 0.8979, 0.8291], ["Zn", 0.8466, 0.6212, 0.4943], ["Zn", 0.3968, 0.9748, 0.6833], ["O", 0.5224, 0.3654, 0.8113], ["O", 0.2506, 0.981, 0.5098], ["O", 0.399, 0.1224, 0.657], ["Al", 0.5887, 0.7618, 0.5405], ["O", 0.777, 0.998, 0.9529], ["O", 0.5366, 0.3854, 0.8935], ["Zn", 0.8227, 0.8872, 0.4962], ["O", 0.6202, 0.5656, 0.7689], ["O", 0.2023, 0.7756, 0.5584], ["O", 0.2019, 0.998, 0.79], ["O", 0.1795, 0.4208, 0.5172], ["O", 0.9665, 0.8665, 0.5872], ["O", 0.7525, 0.3139, 0.8257], ["O", 0.2227, 0.4295, 0.7539], ["O", 0.3723, 0.9197, 0.5946], ["O", 0.0916, 0.6071, 0.7908], ["Zn", 0.3154, 0.3652, 0.4888], ["O", 0.7834, 0.8863, 0.8815], ["O", 0.2706, 0.2714, 0.8183], ["O", 0.3872, 0.6629, 0.6114], ["Zn", 0.0695, 0.2959, 0.5383], ["Zn", 0.6368, 0.7872, 0.8642], ["O", 0.6511, 0.5847, 0.9829], ["O", 0.4793, 0.3862, 0.5083], ["Al", 0.1003, 0.0135, 0.495], ["Zn", 0.0015, 0.7957, 0.6453], ["O", 0.4164, 0.9174, 0.9792], ["O", 0.7492, 0.7738, 0.5345], ["O", 0.715, 0.1927, 0.8921], ["Al", 0.7315, 0.0528, 0.6348], ["O", 0.5071, 0.7171, 0.9464], ["O", 0.2508, 0.682, 0.4593], ["O", 0.3942, 0.2495, 0.7481], ["Zn", 0.2495, 0.1555, 0.7708], ["O", 0.1321, 0.6363, 0.9812], ["O", 0.3731, 0.3837, 0.4242], ["Al", 0.7712, 0.2665, 0.7022], ["O", 0.9847, 0.8511, 0.7947], ["Zn", 0.1396, 0.1839, 0.9343], ["Al", 0.6017, 0.2787, 0.8585], ["O", 0.9888, 0.2517, 0.9525], ["O", 0.6501, 0.8864, 0.7322], ["Zn", 0.8673, 0.1735, 0.4913], ["Al", 0.8546, 0.4201, 0.8525], ["O", 0.3736, 0.5301, 0.7951], ["O", 0.0045, 0.1076, 0.668], ["O", 0.2476, 0.2894, 0.9001], ["O", 0.7874, 0.0452, 0.5262], ["O", 0.7255, 0.4956, 0.5095], ["O", 0.8757, 0.9016, 0.4253], ["Zn", 0.2641, 0.4783, 0.6969], ["Zn", 0.9102, 0.2949, 0.6165], ["O", 0.4214, 0.299, 0.975], ["O", 0.898, 0.3112, 0.5241], ["O", 0.869, 0.206, 0.7386], ["Zn", 0.6484, 0.7698, 0.6726], ["Al", 0.9549, 0.8268, 0.7443], ["O", 0.7909, 0.4556, 0.899], ["O", 0.3805, 0.8508, 0.4284], ["Zn", 0.8206, 0.1667, 0.7938], ["Al", 0.3183, 0.8891, 0.5463], ["O", 0.2964, 0.8906, 0.7207], ["Zn", 0.3953, 0.3806, 0.9264], ["Zn", 0.1399, 0.4152, 0.8741], ["Zn", 0.9477, 0.034, 0.5674], ["O", 0.5271, 0.912, 0.8935], ["O", 0.6617, 0.6001, 0.6733], ["O", 0.7633, 0.7381, 0.459], ["Al", 0.9423, 0.5804, 0.7789], ["O", 0.4944, 0.845, 0.6644], ["Al", 0.7076, 0.1295, 0.5623], ["Zn", 0.3863, 0.0958, 0.4945], ["Zn", 0.1199, 0.2177, 0.6528], ["O", 0.2192, 0.0381, 0.9513], ["O", 0.4491, 0.946, 0.7927], ["O", 0.9867, 0.5576, 0.4556], ["O", 0.7523, 0.1909, 0.4504], ["O", 0.4287, 0.1615, 0.5477], ["Al", 0.2055, 0.7765, 0.6965], ["O", 0.1075, 0.1867, 0.7406], ["O", 0.2505, 0.6388, 0.7178], ["O", 0.5762, 0.6247, 0.8521], ["Zn", 0.4387, 0.9934, 0.85], ["Zn", 0.9113, 0.9203, 0.9235], ["Al", 0.3221, 0.2008, 0.8623], ["Zn", 0.7568, 0.426, 0.7758], ["O", 0.2744, 0.2111, 0.4607], ["Zn", 0.5846, 0.4999, 0.7133], ["Zn", 0.5615, 0.2374, 0.7673], ["O", 0.2737, 0.7484, 0.7933], ["Al", 0.4651, 0.8042, 0.6158], ["O", 0.2798, 0.8218, 0.9154], ["O", 0.9449, 0.068, 0.8233], ["Zn", 0.0635, 0.353, 0.7485], ["O", 0.8502, 0.5438, 0.8202], ["O", 0.9877, 0.3337, 0.8624], ["O", 0.8908, 0.6657, 0.6264], ["Zn", 0.4509, 0.5089, 0.6304], ["Zn", 0.1448, 0.7113, 0.8368], ["O", 0.7649, 0.9083, 0.6575], ["Zn", 0.7959, 0.5226, 0.6468], ["O", 0.2781, 0.0489, 0.8707], ["Zn", 0.407, 0.726, 0.4835], ["Zn", 0.4368, 0.0873, 0.6013], ["Zn", 0.7965, 0.3035, 0.9286], ["O", 0.1857, 0.7762, 0.6444], ["Zn", 0.7016, 0.7185, 0.7674], ["Al", 0.2419, 0.6013, 0.7705], ["O", 0.9926, 0.6422, 0.5333], ["Al", 0.2311, 0.6873, 0.6038], ["O", 0.1623, 0.582, 0.8753], ["O", 0.413, 0.3817, 0.5928], ["O", 0.5204, 0.6358, 0.5175], ["O", 0.5413, 0.5443, 0.4443], ["Zn", 0.2238, 0.6543, 0.9217], ["Al", 0.6027, 0.9502, 0.7787], ["Al", 0.4293, 0.8498, 0.9322], ["O", 0.7156, 0.1208, 0.683], ["O", 0.2326, 0.3421, 0.6628], ["O", 0.1093, 0.8706, 0.8603], ["O", 0.0447, 0.059, 0.4482], ["O", 0.0374, 0.045, 0.9056], ["Al", 0.0742, 0.962, 0.8185], ["O", 0.6569, 0.2833, 0.5563], ["O", 0.923, 0.446, 0.7517], ["Zn", 0.9634, 0.1643, 0.8718], ["O", 0.6615, 0.3427, 0.7315], ["Zn", 0.3891, 0.2702, 0.6861], ["Zn", 0.6343, 0.5282, 0.8959], ["O", 0.5005, 0.0401, 0.4565], ["O", 0.6043, 0.7705, 0.5931], ["O", 0.0079, 0.8839, 0.5058]]}, "structure_after_r2scan": {"lattice_angstrom": [[10.99, 0.0, 0.0], [0.0, 10.99, 0.0], [0.0, 0.0, 33.557]], "sites_fractional": [["Si", 0.9874, 0.9938, 0.4062], ["Si", 0.285, 0.2653, 0.4135], ["Si", 0.9666, 0.4875, 0.4108], ["Si", 0.2715, 0.7499, 0.4126], ["Si", 0.4683, 0.976, 0.4156], ["Si", 0.7812, 0.2617, 0.4084], ["Si", 0.4828, 0.48, 0.405], ["Si", 0.7878, 0.7828, 0.412], ["Ge", 0.1247, 0.3721, 0.3761], ["Si", 0.3765, 0.1191, 0.371], ["Ge", 0.1257, 0.8644, 0.3725], ["Si", 0.3776, 0.624, 0.3672], ["Ge", 0.6244, 0.3605, 0.3699], ["Si", 0.8837, 0.1301, 0.3652], ["Ge", 0.6229, 0.875, 0.3755], ["Si", 0.8752, 0.6317, 0.369], ["Si", 0.0069, 0.2547, 0.3272], ["Ge", 0.2478, 0.9984, 0.3287], ["Si", 0.0015, 0.7479, 0.3274], ["Ge", 0.2462, 0.4979, 0.3286], ["Si", 0.4979, 0.2426, 0.3275], ["Ge", 0.7478, 0.0007, 0.3286], ["Si", 0.5033, 0.7522, 0.3286], ["Ge", 0.7467, 0.5005, 0.3285], ["Si", 0.1236, 0.1264, 0.2866], ["Si", 0.3764, 0.3736, 0.2866], ["Si", 0.1236, 0.6264, 0.2866], ["Si", 0.3764, 0.8736, 0.2866], ["Si", 0.6236, 0.1264, 0.2866], ["Si", 0.8764, 0.3736, 0.2866], ["Si", 0.6236, 0.6264, 0.2866], ["Si", 0.8764, 0.8736, 0.2866], ["Si", 0.9986, 0.0014, 0.2465], ["Si", 0.2514, 0.2486, 0.2465], ["Si", 0.9986, 0.5014, 0.2465], ["Si", 0.2514, 0.7486, 0.2465], ["Si", 0.4986, 0.0014, 0.2465], ["Si", 0.7514, 0.2486, 0.2465], ["Si", 0.4986, 0.5014, 0.2465], ["Si", 0.7514, 0.7486, 0.2465], ["Ge", 0.1236, 0.3736, 0.2056], ["Si", 0.3764, 0.1264, 0.2056], ["Ge", 0.1236, 0.8736, 0.2056], ["Si", 0.3764, 0.6264, 0.2056], ["Ge", 0.6236, 0.3736, 0.2056], ["Si", 0.8764, 0.1264, 0.2056], ["Ge", 0.6236, 0.8736, 0.2056], ["Si", 0.8764, 0.6264, 0.2056], ["Si", 0.9986, 0.2486, 0.1638], ["Ge", 0.2514, 0.0014, 0.1638], ["Si", 0.9986, 0.7486, 0.1638], ["Ge", 0.2514, 0.5014, 0.1638], ["Si", 0.4986, 0.2486, 0.1638], ["Ge", 0.7514, 0.0014, 0.1638], ["Si", 0.4986, 0.7486, 0.1638], ["Ge", 0.7514, 0.5014, 0.1638], ["Si", 0.1236, 0.1264, 0.1228], ["Si", 0.3764, 0.3736, 0.1228], ["Si", 0.1236, 0.6264, 0.1228], ["Si", 0.3764, 0.8736, 0.1228], ["Si", 0.6236, 0.1264, 0.1228], ["Si", 0.8764, 0.3736, 0.1228], ["Si", 0.6236, 0.6264, 0.1228], ["Si", 0.8764, 0.8736, 0.1228], ["Si", 0.0005, 0.0037, 0.0801], ["Si", 0.2443, 0.2525, 0.0811], ["Si", 0.0004, 0.5035, 0.0824], ["Si", 0.2544, 0.7514, 0.0807], ["Si", 0.5002, 0.992, 0.0814], ["Si", 0.7501, 0.2492, 0.0845], ["Si", 0.4937, 0.5038, 0.0839], ["Si", 0.7516, 0.7529, 0.081], ["Ge", 0.1126, 0.3773, 0.0364], ["Si", 0.3745, 0.1242, 0.0447], ["Ge", 0.1283, 0.8764, 0.0381], ["Si", 0.3864, 0.6297, 0.0386], ["Ge", 0.61, 0.3655, 0.0469], ["Si", 0.8728, 0.1364, 0.0404], ["Ge", 0.6201, 0.8621, 0.0345], ["Si", 0.8876, 0.6364, 0.0413], ["Si", 0.9471, 0.2908, 0.9964], ["Ge", 0.2798, 0.9907, 0.9975], ["Si", 0.0207, 0.7419, 0.9952], ["Ge", 0.2369, 0.5267, 0.9991], ["Si", 0.5022, 0.2321, 0.0034], ["Ge", 0.7215, 0.034, 0.0011], ["Si", 0.5414, 0.6946, 0.9907], ["Ge", 0.7445, 0.4988, 0.0137], ["O", 0.8248, 0.3774, 0.9826], ["O", 0.8666, 0.3808, 0.4193], ["O", 0.9717, 0.8028, 0.9555], ["O", 0.0349, 0.8164, 0.7039], ["O", 0.8471, 0.7114, 0.7502], ["Zn", 0.7893, 0.7772, 0.5872], ["Al", 0.3334, 0.3851, 0.7848], ["Zn", 0.9724, 0.5586, 0.5849], ["O", 0.4284, 0.457, 0.685], ["Al", 0.1736, 0.959, 0.9002], ["Al", 0.5678, 0.523, 0.4927], ["Al", 0.964, 0.1256, 0.7181], ["O", 0.6682, 0.862, 0.8092], ["O", 0.1382, 0.5591, 0.6011], ["O", 0.4615, 0.1832, 0.8549], ["O", 0.6417, 0.1153, 0.7832], ["O", 0.8195, 0.139, 0.599], ["Al", 0.5081, 0.5499, 0.8105], ["Zn", 0.119, 0.5735, 0.491], ["O", 0.812, 0.3621, 0.6633], ["Al", 0.2926, 0.9029, 0.7732], ["Al", 0.4827, 0.3225, 0.5543], ["O", 0.4417, 0.864, 0.5262], ["Al", 0.7343, 0.9851, 0.7053], ["O", 0.6041, 0.0669, 0.5977], ["O", 0.8788, 0.9847, 0.7277], ["O", 0.8316, 0.453, 0.589], ["O", 0.6107, 0.1475, 0.9845], ["Al", 0.0315, 0.7974, 0.5445], ["Zn", 0.6645, 0.0362, 0.9066], ["O", 0.0731, 0.2985, 0.5973], ["Zn", 0.2274, 0.4044, 0.6034], ["O", 0.2891, 0.5187, 0.9489], ["Al", 0.7705, 0.3995, 0.5437], ["O", 0.0247, 0.1318, 0.5244], ["Zn", 0.8332, 0.9123, 0.8296], ["Zn", 0.8481, 0.6144, 0.4894], ["Zn", 0.3918, 0.9841, 0.6836], ["O", 0.5026, 0.3825, 0.8096], ["O", 0.2382, 0.9953, 0.5112], ["O", 0.3941, 0.1337, 0.6578], ["Al", 0.5738, 0.7777, 0.541], ["O", 0.7706, 0.007, 0.9521], ["O", 0.5157, 0.4032, 0.8915], ["Zn", 0.8126, 0.8936, 0.494], ["O", 0.6024, 0.5829, 0.7671], ["O", 0.1897, 0.7843, 0.5582], ["O", 0.1837, 0.0126, 0.7881], ["O", 0.1752, 0.4282, 0.5162], ["O", 0.9558, 0.8729, 0.5856], ["O", 0.7317, 0.328, 0.8262], ["O", 0.2048, 0.4432, 0.7535], ["O", 0.3539, 0.9345, 0.5961], ["O", 0.0735, 0.6213, 0.7903], ["Zn", 0.3126, 0.3725, 0.4882], ["O", 0.7714, 0.8968, 0.8816], ["O", 0.2512, 0.2855, 0.817], ["O", 0.3722, 0.6729, 0.6111], ["Zn", 0.0611, 0.3066, 0.5377], ["Zn", 0.6249, 0.799, 0.8641], ["O", 0.6437, 0.5865, 0.9816], ["O", 0.4725, 0.4038, 0.5094], ["Al", 0.0908, 0.0225, 0.493], ["Zn", 0.9871, 0.7978, 0.6452], ["O", 0.4081, 0.9108, 0.9791], ["O", 0.7309, 0.7985, 0.5346], ["O", 0.6871, 0.2065, 0.8931], ["Al", 0.7196, 0.0629, 0.6337], ["O", 0.5041, 0.7182, 0.9438], ["O", 0.2447, 0.6881, 0.4577], ["O", 0.3772, 0.2633, 0.7478], ["Zn", 0.2303, 0.1712, 0.7697], ["O", 0.1269, 0.6439, 0.9808], ["O", 0.3735, 0.388, 0.4232], ["Al", 0.7541, 0.2768, 0.7024], ["O", 0.9666, 0.8712, 0.7937], ["Zn", 0.1405, 0.1866, 0.9364], ["Al", 0.5817, 0.2928, 0.8586], ["O", 0.9954, 0.2607, 0.9525], ["O", 0.6305, 0.9036, 0.7335], ["Zn", 0.863, 0.1853, 0.4911], ["Al", 0.8325, 0.4336, 0.854], ["O", 0.3557, 0.5466, 0.794], ["O", 0.9793, 0.1358, 0.6666], ["O", 0.2313, 0.2986, 0.899], ["O", 0.7771, 0.0552, 0.5247], ["O", 0.7172, 0.51, 0.5109], ["O", 0.8764, 0.903, 0.4221], ["Zn", 0.2528, 0.4899, 0.6972], ["Zn", 0.9027, 0.2947, 0.6182], ["O", 0.4147, 0.2938, 0.9721], ["O", 0.8917, 0.329, 0.5217], ["O", 0.8497, 0.218, 0.7398], ["Zn", 0.64, 0.7704, 0.6587], ["Al", 0.9386, 0.841, 0.7437], ["O", 0.7631, 0.4705, 0.8993], ["O", 0.3775, 0.8529, 0.4277], ["Zn", 0.8051, 0.1805, 0.7962], ["Al", 0.3015, 0.9024, 0.5478], ["O", 0.2824, 0.9036, 0.7197], ["Zn", 0.3799, 0.3861, 0.9263], ["Zn", 0.1199, 0.4262, 0.8763], ["Zn", 0.9321, 0.0391, 0.5637], ["O", 0.5145, 0.9225, 0.8933], ["O", 0.6255, 0.5961, 0.6622], ["O", 0.7671, 0.7424, 0.4585], ["Al", 0.9238, 0.5943, 0.7788], ["O", 0.4827, 0.8502, 0.6642], ["Al", 0.6953, 0.1371, 0.5608], ["Zn", 0.3805, 0.1026, 0.4943], ["Zn", 0.1082, 0.2336, 0.6542], ["O", 0.218, 0.0391, 0.9504], ["O", 0.4322, 0.9599, 0.7928], ["O", 0.987, 0.556, 0.4537], ["O", 0.7537, 0.1896, 0.4487], ["O", 0.417, 0.1779, 0.5478], ["Al", 0.1909, 0.7891, 0.696], ["O", 0.0904, 0.2018, 0.7378], ["O", 0.2347, 0.6512, 0.7171], ["O", 0.5605, 0.6397, 0.8511], ["Zn", 0.4245, 0.006, 0.8509], ["Zn", 0.9021, 0.9265, 0.9238], ["Al", 0.303, 0.2127, 0.8605], ["Zn", 0.7394, 0.4392, 0.776], ["O", 0.2722, 0.2189, 0.4601], ["Zn", 0.5688, 0.5142, 0.713], ["Zn", 0.5444, 0.2523, 0.7679], ["O", 0.2542, 0.7634, 0.7918], ["Al", 0.4449, 0.8158, 0.6158], ["O", 0.2706, 0.8269, 0.9132], ["O", 0.9329, 0.0854, 0.825], ["Zn", 0.045, 0.3673, 0.7487], ["O", 0.8322, 0.5538, 0.8196], ["O", 0.9669, 0.3475, 0.8633], ["O", 0.872, 0.6741, 0.6255], ["Zn", 0.462, 0.5285, 0.6321], ["Zn", 0.1321, 0.7209, 0.8374], ["O", 0.7479, 0.9168, 0.6564], ["Zn", 0.777, 0.5236, 0.6427], ["O", 0.2611, 0.0597, 0.8688], ["Zn", 0.3969, 0.7507, 0.4824], ["Zn", 0.4252, 0.101, 0.6015], ["Zn", 0.7559, 0.3208, 0.93], ["O", 0.1692, 0.7839, 0.6437], ["Zn", 0.6823, 0.7381, 0.7671], ["Al", 0.2236, 0.6154, 0.7698], ["O", 0.9827, 0.6489, 0.5317], ["Al", 0.2171, 0.6945, 0.6036], ["O", 0.1466, 0.5923, 0.8758], ["O", 0.4113, 0.3989, 0.5945], ["O", 0.5139, 0.6567, 0.5131], ["O", 0.5484, 0.5435, 0.4423], ["Zn", 0.2078, 0.6615, 0.9233], ["Al", 0.5863, 0.9677, 0.7798], ["Al", 0.4199, 0.8513, 0.9311], ["O", 0.7016, 0.1303, 0.6821], ["O", 0.2227, 0.3539, 0.6624], ["O", 0.0963, 0.8806, 0.8592], ["O", 0.0517, 0.0577, 0.4442], ["O", 0.029, 0.0516, 0.906], ["Al", 0.06, 0.9767, 0.8188], ["O", 0.6486, 0.2925, 0.5555], ["O", 0.9047, 0.4612, 0.7505], ["Zn", 0.9593, 0.1787, 0.8751], ["O", 0.6455, 0.3563, 0.7311], ["Zn", 0.3793, 0.2826, 0.686], ["Zn", 0.6058, 0.5507, 0.8996], ["O", 0.4951, 0.0385, 0.4576], ["O", 0.5869, 0.7785, 0.594], ["O", 0.9978, 0.8935, 0.5048]]}, "definitions": "The barrier for holes is the channel's valence edge less the insulator's, and that for electrons is the insulator's conduction edge less the channel's. By our own rule, the glass's valence edge passes over one filled level for every 20 anions, which in oxides usually puts it 0.2 to 0.7 eV under the highest, and with nitrogen can put it further. Its conduction edge passes over up to as many empty levels that are spread over fewer than ten atoms.", "run_times": ["r²SCAN and HSE06 on the channel's crystal in our DFT code (8 atoms): 120 s on 16 vCPUs (Intel Xeon).", "melt, quench and vibrations of the glass with PET-MAD, 6 runs (132 atoms): 1,769 to 4,527 s each on 4 vCPUs (AMD EPYC, Intel Xeon).", "r²SCAN relaxation of the glass in our DFT code, 6 runs (132 atoms): 262 to 813 s each on 16 vCPUs (Intel Xeon).", "levels of the glass in our DFT code, once with HSE06 and twice with dielectric-dependent PBE0, 6 runs (132 atoms): 365 to 1,210 s each on 16 vCPUs (AMD EPYC, Intel Xeon).", "melt and quench of the insulator on the channel with PET-MAD, 10 runs (258 atoms): 641 to 1,588 s each on 16 vCPUs (AMD EPYC, Intel Xeon).", "r²SCAN relaxation of the stack in our DFT code, 10 runs (258 atoms): 166 to 544 s each on 16 vCPUs (AMD EPYC, Intel Xeon)."]}